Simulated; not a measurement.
{"formula": "Sr3SnH2", "space_group": "Cmcm", "property": "refractive index and optical absorption", "method": {"name": "r²SCAN+rVV10 by independent particles, moved to HSE06's gap, without excitons, local fields, phonons or spin–orbit coupling", "program": "dft", "known_error": "In our tests on 54 crystals with direct gaps over 1.2 eV, it missed the refractive index measured below the gap by 3% on average, while Abbe numbers were about a quarter too high, and absorption near the edge was often only half the measured."}, "caution": "The crystal's structure or ground state is in some doubt; see the notes after the results.", "structure": {"cell": {"a": 9.467, "b": 12.247, "c": 5.518}, "sites": [["Sr", "4c", 0, 0.1105, 0.25], ["Sr", "8g", 0.2014, 0.3861, 0.25], ["Sn", "4c", 0, 0.6967, 0.25], ["H", "8e", 0.1527, 0, 0]], "relaxed_in": "r²SCAN+rVV10", "starting_structure": "a calculated one, made by putting other elements into a structure from the Materials Project or the Crystallography Open Database and relaxing it with the learned potential PET-OMat"}, "values": {"refractive_index_at_long_wavelengths": 3.32, "electronic_permittivity": 11.0, "refractive_index_at_589_nm": 2.73, "refractive_index_at_589_nm_by_polarisation": {"along a": 2.52, "along b": 3.14, "along c": 2.59}, "birefringence_at_long_wavelengths": 0.253, "birefringence_at_589_nm": 0.623, "abbe_number": null, "onset_of_direct_absorption_at_1_per_μm_eV": 0.92, "onset_above_band_gap_eV": 0.36, "onset_of_direct_absorption_at_10_per_μm_eV": 1.5, "direct_absorption_at_589_nm_per_μm": 57, "efficiency_of_an_ideal_solar_cell_0.5_μm_thick_by_direct_absorption_percent": 13.3}, "ground_state": {"method": "r²SCAN+rVV10", "program": "dft", "energy_above_hull_meV_per_atom": 3, "magnetic_order": "none"}, "notes_on_the_results": {"notes": ["Every transition is moved up by 0.14 eV, which makes the least direct gap 0.56 eV, as in HSE06. That is also its band gap.", "The transition across r²SCAN+rVV10's least direct gap, at Γ, is forbidden or nearly so: its Kane energy 2|p|²/m is under 0.01 eV. The first transition at that point whose mean Kane energy is 1 eV or more lies 0.33 eV higher.", "Direct absorption that is under 1 per μm, but can still matter in a thick piece, begins at the least direct gap of 0.56 eV.", "Some polarisation reaches 1 per μm at 0.88 eV, and at 1.29 eV all of them do, a spread of 0.40 eV. By axis, it is first reached at 1.29 eV along a, 1.27 eV along b and 0.88 eV along c.", "Up to 8 eV, the mean ε₂, smoothed by 0.1 eV, has peaks of 20 at 1.9 eV and 13 at 2.6 eV.", "Light of 589 nm lies above the direct gap, so the index there is the real part of a complex one, which we haven't tested and which can change fast with the wavelength. The mean index doesn't rise from 656 nm to 486, where it is 4.25 and 3.12, so it has no Abbe number.", "Sunlight (AM1.5G) offers 64.5 mA/cm² above the band gap of 0.56 eV, of which a film 500 nm thick on a mirror, with no reflection at its front, absorbs 50.3. With only the radiative loss of a perfect absorber with that gap, a film's efficiency would be 13.3%.", "The onsets share the error of HSE06's gap. In our tests on 27 semiconductors to which it gave under 1 eV, HSE06 missed the measured gap by 0.2 eV on average.", "The remaining notes are on the crystal's structure and ground state.", "In r²SCAN+rVV10, a gap as narrow as this crystal's is often half the real one, or less."]}, "run_times": {"this_property": ["HSE06 single point with band energies (12 atoms, 54 k-points, bands at 4 k-points): 42 s on 16 vCPUs (Intel Xeon).", "r²SCAN+rVV10 single point with independent-particle optics (12 atoms, 120 k-points, 60-point k-mesh for the optics, 134 bands, k·p interpolation between the k-points): 2.2 min on 4 vCPUs (Intel Xeon).", "r²SCAN+rVV10 single point with independent-particle optics (12 atoms, 120 k-points, 1 k-point for the optics, 46 empty bands): 60 s on 4 vCPUs (Intel Xeon).", "Together these used 24 vCPU-minutes."]}}